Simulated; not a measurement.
{"formula": "SrCaSn2S4", "space_group": "P2/m", "property": "band gap under pressure", "method": {"name": "r²SCAN+rVV10, from cells of slightly less and more volume with the shape and atoms relaxed, at 0 K", "program": "dft", "known_error": "In our tests of r²SCAN on nine mostly stiff crystals without moments, the gap's dE/d ln V was on average 1.0 eV from the measured one and its dE/dP 7 meV per GPa, though a soft crystal's error per GPa can be many times that."}, "notes": ["The slopes leave out spin–orbit coupling, which can change them.", "The remaining notes are on the crystal's structure and ground state.", "The gap in r²SCAN+rVV10 is typically 20 to 30% too narrow, by our tests."], "values": {"gap_slope_with_pressure_meV_per_GPa": -24.4, "gap_slope_with_log_volume_eV": 1.45, "least_direct_gap_slope_with_log_volume_eV": 1.45, "hydrostatic_bulk_modulus_GPa": 59.5}, "structure": {"cell": {"a": 7.148, "b": 4.126, "c": 7.2, "beta": 109.29}, "sites": [["Sr", "1a", 0, 0, 0], ["Ca", "1e", 0.5, 0.5, 0], ["Sn", "1f", 0, 0.5, 0.5], ["Sn", "1g", 0.5, 0, 0.5], ["S", "2m", 0.259, 0, 0.7557], ["S", "2n", 0.257, 0.5, 0.2484]], "relaxed_in": "r²SCAN+rVV10", "starting_structure": "a calculated one from the Alexandria database"}, "ground_state": {"method": "r²SCAN+rVV10", "program": "dft", "energy_above_hull_meV_per_atom": 105, "band_gap_eV": 1.43, "band_gap_with_spin_orbit_eV": 1.39, "magnetic_order": "none"}, "notes_on_the_results": {"notes": ["With 2% less and more volume (steps of 0.02 in ln V), and the shape and atoms relaxed, the pressure changes by +1.24 and −1.14 GPa, which is a bulk modulus of 59.5 GPa. Each 1% of volume changes a by 0.35%, b by 0.36% and c by 0.30%, and the angles too.", "The r²SCAN+rVV10 gap changes by −31 meV when squeezed and by +27 meV when stretched, so dE/d ln V is 1.45 eV and dE/dP is −24.4 meV per GPa.", "The gap stays direct, so the least direct gap has nearly the same slope."]}, "run_times": {"this_property": ["r²SCAN+rVV10 relaxation in a fixed cell, 7 runs (8 atoms, 210 k-points): from 7 s (1 step) to 11 s (2 steps) on 16 vCPUs (AMD EPYC), summing to 62 s.", "r²SCAN+rVV10 single point with band energies, 3 runs (8 atoms, bands at 57 k-points): from 12 s to 13 s (both of those: 54 k-points) on 4 vCPUs (AMD EPYC), summing to 37 s.", "Together these used 19 vCPU-minutes."]}}